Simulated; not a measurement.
{"subject": "Segregation of B as an interstitial to the coincidence interface of Al-terminated θ-CuAl2(001) with two sheets of graphene", "series": ["Guests as interstitials at the coincidence interface of Al-terminated θ-CuAl2(001) with two sheets of graphene, in which the guest changes", "B as an interstitial at the interfaces of CuAl2 (θ phase), in which the other material or the faces that meet changes"], "method": "Plane-wave PAW r²SCAN+rVV10, at a cutoff of 450 eV, with no spin–orbit coupling, zero-point energy or entropy. The periodic cell has 170 sites and one guest for every 1.08 nm² of the interface, 8.5 Å from its images. Its size is fixed, and its second interface, whose atoms are held, is 13.3 Å away across the CuAl2. The learned potential PET-MAD proposed forms at the interface from 66 starts. r²SCAN+rVV10 relaxed 9 of those forms, mostly the likeliest to be lowest. The perfect crystal, in a cell of 96 sites, was searched likewise. Throughout, the perfect crystal included, the guest is an added atom. It may prefer another sort of site, which isn't compared here. A guest beside a vacancy wasn't tried, and a large one may lie lower there. Nor was it tried on the sites of the C or inside that, where it may lie lower. Relaxations ran to 0.015 eV/Å, looser than the program's default, on 5 k-points with a Gaussian smearing of 0.25 eV. Each energy is a single point on 27 k-points, at a smearing of 0.15 eV, with a search for lower electronic states, extrapolated to no smearing. In those the program solves a few k-points and interpolates to the rest, which isn't its default, and the search's trials take a coarser mesh. The other cells' meshes are about as dense. The other methods are such single points on r²SCAN+rVV10's lowest structures, scaled to their own volume of CuAl2: rev-vdW-DF2 (390 eV, lengths × 1.0121) and RPBE+D4 (390 eV, lengths × 0.9952). Neighbours are an element's atoms up to 1.25 times as far as its nearest. A Bader charge is left out where the program warned that the basins are ill-defined. A segregation energy is a form's energy less that of the guest's lowest form in the perfect crystal, so a negative one means that the interface binds it. Whether the guest would dissolve or precipitate isn't tested.", "known_errors": "In our tests on 6 cases at interfaces, twice the area moved the lowest segregation energy by 0.04 eV on average (8% of the mean size, and at most 0.11 eV), and the change in the work of separation by 0.07 eV on average (8% of the mean size, and at most 0.18 eV). Harder searches on other potentials found a form over 0.05 eV lower, in the bulk or at the interface, in none of 20 random cases, and on the faces in 4 of 20. None of those tests had a compound wire or SiO2. An added guest in a conducting compound has many forms. ", "lab_check": "Too few measurements could be compared to pass or fail our segregation energies at interfaces. Against the only one, a loosely measured enthalpy at Al's interface with Al₂O₃, r²SCAN bound the guest too weakly, by 57% of the measured size.", "clean_interface": {"method": "r²SCAN+rVV10", "surface_cells_of_wire_and_partner": [3, 20], "angle_between_their_shortest_lattice_vectors_deg": 15.0, "wire_strain_percent": 0, "partner_principal_strains_percent": [3.5, -0.4], "wire_thickness_A": 13.3, "partner_thickness_A": 6.5, "wire_atoms_in_a_full_layer": 18, "wire_atoms_added_at_the_interface": 0, "wires_outer_layers": [{"atoms": 12, "spacing_from_the_partners_first_layer_A": 3.49}, {"atoms": 6, "spacing_from_the_partners_first_layer_A": 4.45}], "pairs_across_the_interface": {"Al-C": {"shortest_A": 3.5}, "Cu-C": {"shortest_A": 4.48}}, "work_of_separation_J_m2": 0.35, "work_of_parting_one_layer_within_the_wire_J_m2": 2.4, "found_by": "learned potentials' searches over translations and the number of the wire's formula units, with the lowest forms relaxed in r²SCAN+rVV10. The orientation and termination were chosen, and the interface was kept sharp."}, "doubts": ["Some of these results are doubtful; see the notes after them."], "in_the_perfect_crystal": [{"form": "interstitial", "r²SCAN+rVV10": {"nearest_site_of_the_clean_cell_A": 1.43, "guest_to_neighbours_A": {"Al": [2.01, 2.1, 2.11, 2.3, 2.37], "Cu": [2.33, 2.33]}, "guest_Voronoi_volume_A3": 10.1, "largest_move_of_the_host_A": 0.58, "guest_Bader_charge_e": -2.77}}, {"form": "interstitial", "r²SCAN+rVV10": {"nearest_site_of_the_clean_cell_A": 1.49, "guest_to_neighbours_A": {"Al": [2.07, 2.12, 2.12, 2.43, 2.44], "Cu": [2.43, 2.44, 2.44, 2.46]}, "guest_Voronoi_volume_A3": 9.8, "largest_move_of_the_host_A": 0.58, "guest_Bader_charge_e": -2.58, "above_the_lowest_eV": 0.22}}], "at_the_interface": [{"form": "interstitial, 1.8 Å from the plane", "such_places_per_nm2": 1.86, "r²SCAN+rVV10": {"nearest_site_of_the_clean_cell_A": 1.55, "guest_to_neighbours_A": {"Al": [2.08, 2.1, 2.11, 2.22], "Cu": [2.24, 2.25]}, "guest_Voronoi_volume_A3": 12.5, "largest_move_of_the_host_A": 0.53, "segregation_energy_eV": -0.05}}, {"form": "interstitial, 1.8 Å from the plane", "such_places_per_nm2": 1.86, "r²SCAN+rVV10": {"nearest_site_of_the_clean_cell_A": 1.47, "guest_to_neighbours_A": {"Al": [2.09, 2.1, 2.11, 2.22], "Cu": [2.23, 2.24]}, "guest_Voronoi_volume_A3": 12.5, "largest_move_of_the_host_A": 0.61, "segregation_energy_eV": -0.04}}, {"form": "interstitial, 1.9 Å from the plane", "such_places_per_nm2": 1.86, "r²SCAN+rVV10": {"nearest_site_of_the_clean_cell_A": 1.52, "guest_to_neighbours_A": {"Al": [2.07, 2.11, 2.11, 2.19], "Cu": [2.21, 2.21]}, "guest_Voronoi_volume_A3": 12.3, "largest_move_of_the_host_A": 0.55, "segregation_energy_eV": -0.01}}, {"form": "interstitial, 1.9 Å from the plane", "such_places_per_nm2": 1.86, "r²SCAN+rVV10": {"nearest_site_of_the_clean_cell_A": 1.48, "guest_to_neighbours_A": {"Al": [2.08, 2.1, 2.1, 2.21], "Cu": [2.23, 2.23]}, "guest_Voronoi_volume_A3": 12.5, "largest_move_of_the_host_A": 0.6, "segregation_energy_eV": 0.01}}, {"form": "interstitial, 1.0 Å from the plane", "such_places_per_nm2": 1.86, "r²SCAN+rVV10": {"nearest_site_of_the_clean_cell_A": 1.67, "guest_to_neighbours_A": {"Cu": [2.05], "Al": [2.15, 2.15, 2.15, 2.15]}, "guest_Voronoi_volume_A3": 12.5, "largest_move_of_the_host_A": 0.38, "guest_Bader_charge_e": -2.49, "segregation_energy_eV": 0.12}}, {"form": "interstitial, 1.1 Å from the plane", "such_places_per_nm2": 1.86, "r²SCAN+rVV10": {"nearest_site_of_the_clean_cell_A": 1.67, "guest_to_neighbours_A": {"Cu": [2.04], "Al": [2.14, 2.15, 2.15, 2.15]}, "guest_Voronoi_volume_A3": 12.5, "largest_move_of_the_host_A": 0.37, "guest_Bader_charge_e": -2.49, "segregation_energy_eV": 0.16}}], "lowest_form": {"segregation_energy_eV": {"r²SCAN+rVV10": -0.05, "rev-vdW-DF2": 0.08, "RPBE+D4": 0.06}, "agreement": "In rev-vdW-DF2 and RPBE+D4 the guest prefers the bulk. In r²SCAN+rVV10 the value is within 0.05 eV of zero. They span 0.13 eV, or 162% of the largest."}, "structure": {"about": "The lowest form at the interface, relaxed in r²SCAN+rVV10, in Å, from the guest outwards. The interface is normal to z.", "cell": [[5.99, 5.99, 0.0], [-11.981, 5.99, 0.0], [-0.42, -0.42, 19.72]], "atoms": "B 0.00 0.00 0.00; Al -1.47 1.46 0.20; Al 2.10 -0.10 0.12; Al 0.09 -2.10 0.13; Al 0.08 -0.09 -2.21; Cu 0.90 1.91 -0.73; Cu -1.92 -0.91 -0.74; Al 1.99 -1.99 -2.26; C 0.70 -0.01 3.57; C -0.30 -1.01 3.57; Al -1.08 2.96 -2.17; Al -2.96 1.07 -2.18; C 0.30 1.38 3.58; Al 3.04 1.07 -2.20; Al -1.07 -3.04 -2.20; Cu 0.97 1.99 -3.28; Cu -2.00 -0.98 -3.29; C -1.70 -0.61 3.57; Al 0.05 4.12 0.07; Al -4.12 -0.05 0.06; C -1.10 1.79 3.58; C 2.09 -0.41 3.56; C -2.10 0.78 3.57; Cu 1.01 -4.00 -0.91; Cu 4.00 -1.01 -0.92; Al 3.06 2.93 0.08; C 0.10 -2.40 3.56; Al 3.09 -3.08 0.06; C 1.30 2.39 3.58; Al -3.26 3.25 0.25; C 2.50 -1.81 3.57; C 3.10 0.59 3.56; Al -1.04 1.02 -4.53; C -2.70 -1.61 3.58; C 1.50 -2.81 3.57; C 2.69 1.98 3.57; Al 1.96 -0.05 -4.54; Al 0.03 -1.96 -4.54; Al -4.04 -1.96 -2.14; C -0.90 -3.41 3.57; Al 4.90 1.09 0.04; C -1.50 3.18 3.58; C -3.49 1.19 3.58; C -2.29 -3.00 3.57; C 0.90 3.78 3.58; Cu 0.99 -4.02 -3.36; Cu 4.02 -0.99 -3.37; Cu -2.01 5.03 -0.95; Cu -5.03 2.00 -0.96; C -0.50 4.18 3.58; C -4.09 -1.21 3.58; C 3.89 -2.21 3.58; C 4.49 0.19 3.57; C -4.50 0.19 3.58; C -2.89 3.59 3.58; C 1.90 -4.20 3.58; C -3.90 2.58 3.58; Al 0.04 4.02 -4.55; Al -4.03 -0.05 -4.55; Al -4.03 4.02 -2.23; Cu 0.99 1.98 -5.71; Cu -2.00 -1.02 -5.71; Al 3.00 2.97 -4.51; C 4.89 -1.21 3.58; Al -2.95 2.95 -4.59; Al 3.05 -4.93 -2.23; Al 4.93 -3.05 -2.24; Al 3.03 -3.02 -4.59; Al -5.94 -0.05 -2.21; Cu -2.00 4.99 -3.38; Al 6.05 -1.95 0.03; Cu -4.99 1.99 -3.38; Al 6.05 -0.07 -2.20; C 5.49 1.19 3.57; C 4.30 -3.60 3.59; C 3.29 -4.61 3.59; Al 4.94 1.05 -4.57; C -5.89 0.59 3.58; Al 0.03 -0.07 -6.92; C -0.67 0.32 6.90; C -3.30 4.98 3.59; C -0.26 -1.07 6.89; C -5.29 2.99 3.58; Cu 0.99 -3.99 -5.75; Cu 4.00 -0.99 -5.76; C 0.34 1.33 6.96; C 1.13 -1.47 6.88; Al -7.06 1.07 0.05; C 1.74 0.92 6.91; C -2.06 0.73 6.88; C 2.13 -0.47 6.90; C -1.26 -2.07 6.92; C 6.29 -1.61 3.58; C -0.07 2.73 6.92; Al 1.95 -1.94 -6.95; C -6.29 1.98 3.59; C -3.06 -0.27 6.91; Al -1.05 2.93 -6.93; Al -2.94 1.03 -6.93; C -2.46 2.12 6.88; C 1.54 -2.86 6.90; C -2.66 -1.67 6.96; Al 3.03 1.04 -6.93; Al -1.05 -3.05 -6.92; C 2.74 1.93 6.88; C -1.46 3.12 6.90; C -0.87 -3.46 6.90; C -6.89 -0.41 3.58; C 6.89 0.78 3.58; Al 6.03 -1.96 -4.59; C 3.53 -0.87 6.95; Cu -1.99 4.99 -5.76; Cu -4.99 1.99 -5.76; C 0.94 3.73 6.89; Al 7.90 -0.08 0.02; C 0.53 -3.86 6.96; C 7.29 -0.61 3.59; C 4.13 1.53 6.88; C 2.93 -3.27 6.89; C -4.45 0.13 6.90; Al -4.06 -1.97 -6.91; C 4.54 0.13 6.90; C -3.67 -2.68 6.90; C 3.94 -2.27 6.93; C -3.85 2.53 6.90; Cu 0.97 1.96 -8.12; Cu -2.02 -1.03 -8.13; Al -7.02 1.04 -4.59; C -1.86 4.52 6.96; C -4.85 1.52 6.95; C -5.45 -0.87 6.88; C 3.33 -4.66 6.88; Al -4.03 4.05 -6.95; C -4.26 3.92 6.89; C -8.28 -0.01 3.59; Al 3.06 -4.94 -6.94; Al 4.95 -3.04 -6.96; C 5.92 -0.28 6.89; C 5.33 -2.67 6.89; C -3.26 4.93 6.94; Cu 1.01 -3.99 -8.15; Al -5.93 -0.05 -6.95; Cu 4.01 -0.99 -8.16; Al 7.95 -0.04 -4.59; Al 6.05 -0.05 -6.94; C 2.34 -5.66 6.90; Cu 0.50 1.49 9.21; Al -1.09 0.99 -9.26; Al 1.94 -0.08 -9.27; Al 0.02 -1.96 -9.27; C 6.33 -1.67 6.88; C -6.26 1.93 6.93; Cu -2.50 -1.51 9.21; C -6.84 -0.46 6.90; Cu -4.97 2.00 -8.16; Cu -1.98 5.00 -8.15; C 6.93 0.72 6.94; Cu 3.61 -1.38 9.19; C -7.26 0.92 6.89; Al 0.04 4.00 -9.27; Al -4.06 -0.06 -9.27; Al 3.00 2.90 -9.26; Al -2.92 2.96 -9.27; Cu 0.62 -4.38 9.19; Al 3.07 -3.03 -9.27; Cu -2.37 4.60 9.19; Al 4.97 1.06 -9.27; Cu -5.36 1.61 9.19; Al 6.07 -1.93 -9.27; Al -7.01 1.06 -9.27; Al 7.97 -0.02 -9.28"}, "notes_on_the_results": {"doubts": ["In RPBE+D4, at the interface, the program questioned a state or an energy (dispersion_reference_change)."]}, "run_times": ["r²SCAN+rVV10 stresses of the perfect crystal, for its lattice, in the DFT code (6 atoms): 122 s on 16 vCPUs (AMD EPYC).", "relaxations with the learned potential PET-MAD, which propose the guest's sites, 2 runs (96 to 170 atoms): 124 to 615 s each on 16 vCPUs (AMD EPYC).", "r²SCAN+rVV10 relaxation, 22 runs (96 to 171 atoms): 96 to 1,526 s each on 8 vCPUs (AMD EPYC, Intel Xeon).", "r²SCAN+rVV10 single point, with a search for lower electronic states, in the DFT code, 3 runs (96 to 97 atoms): 404 to 561 s each on 8 vCPUs (AMD EPYC, Intel Xeon).", "rev-vdW-DF2 stresses of the perfect crystal, for its lattice, in the DFT code (6 atoms): 88 s on 16 vCPUs (AMD EPYC).", "rev-vdW-DF2 single point, with a search for lower electronic states, in the DFT code, 2 runs (96 to 97 atoms): 165 to 380 s each on 8 vCPUs (AMD EPYC, Intel Xeon).", "RPBE+D4 stresses of the perfect crystal, for its lattice, in the DFT code (6 atoms): 64 s on 16 vCPUs (AMD EPYC).", "RPBE+D4 single point, with a search for lower electronic states, in the DFT code, 2 runs (96 to 97 atoms): 188 to 210 s each on 8 vCPUs (AMD EPYC, Intel Xeon).", "r²SCAN+rVV10 single point, with a search for lower electronic states, in the DFT code (170 atoms): 30 s on one H200.", "r²SCAN+rVV10 single point, with a search for lower electronic states, in the DFT code, 6 runs (171 atoms): 416 to 681 s each on 16 vCPUs (AMD EPYC, AMD EPYC 9755, Intel Xeon).", "rev-vdW-DF2 single point, with a search for lower electronic states, in the DFT code (171 atoms): 273 s on 16 vCPUs (AMD EPYC).", "rev-vdW-DF2 single point, with a search for lower electronic states, in the DFT code (170 atoms): 19 s on one H200.", "RPBE+D4 single point, with a search for lower electronic states, in the DFT code (171 atoms): 233 s on 16 vCPUs (AMD EPYC).", "RPBE+D4 single point, with a search for lower electronic states, in the DFT code (170 atoms): 18 s on one H200."]}